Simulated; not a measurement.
{"series": "On bare CuO(111), one Cu atom takes 2 of an anionic ligand", "what_changes": "the ligand", "about": "These values are gathered from the members' own records, and the series may have further members that aren't given here. A pair of members is compared in the methods that have both. The methods disagree on it if two put it in opposite orders, each by more than any stated margin, and it's otherwise too close to tell if one is within that margin. Signs are counted likewise. A percentage is null where the mean size is within the margin. Agreement between methods doesn't show that they're right.", "quantities": [{"quantity": "the energy to take up the last ligand from its acid, in eV", "methods_and_checks": ["A model of a step in thermal atomic layer etching. Materials and reagents are varied systematically, so this pair needn't be a known or workable etch. Each value is the energy of its equation's right side less the left, so a large positive one is a very unfavourable step. What isn't in square brackets is a gas. Each gas is the one written molecule, though some would condense or form dimers, as those of Al and Ga do strongly. Plane-wave PAW DFT, with no zero-point terms. Learned potentials proposed the structures, r²SCAN+rVV10 converged them, and any other method is a single point on those. RPBE has no dispersion term, so can put a state that dispersion binds, as it does a large adsorbed molecule, far too high. This sort missed our check against whether acetylacetone etches oxide powders continuously, a little or not at all, which tests only an order. Over 9 cases, the energy of an atom's whole removal from one flat face in r²SCAN+rVV10 put 7 of 20 like pairs (35%) in the measured order, where the mark was 75% and chance gives 50%. So these energies alone don't tell which oxides an acid etches. No other acid was tested. Split afterwards, 4 of 6 pairs of one valence were right, but only 3 of the other 14. The likely reason is that these energies lack the entropy of the gas that is used up, and so favour a metal that takes more ligands. With two or more ligands on the atom, one search alone can miss a far lower form. "], "members": [{"member": "HCOO", "note": "One of its states wasn't found as a sound minimum, though it may have one."}, {"member": "Me₂amd", "note": "[Cu with 1 Me₂amd, 1 H] + H(Me₂amd) → [Cu with 2 Me₂amd, 2 H]. Me₂amd is N,N'-dimethylacetamidinate. By a learned potential, the surface with 2 Me₂amd on its Cu atom and 2 H on its O atoms is metastable by about 1.2 eV. RPBE and rev-vdW-DF2 are less sure here. Its own record lists a doubt.", "r²SCAN+rVV10": -0.74, "HSE06-D3(BJ)": -0.64, "rev-vdW-DF2": -0.49, "RPBE": 1.03}, {"member": "acac", "note": "[Cu with 1 acac, 1 H] + Hacac → [Cu with 2 acac, 2 H]. With 2 acac, 1 of the surface's own O has changed site. That state's energy includes this, on which the methods can differ much. acac is acetylacetonate. By a learned potential, the surface with 2 acac on its Cu atom and 2 H on its O atoms is metastable by about 0.3 eV. RPBE and rev-vdW-DF2 are less sure here. Its own record lists a doubt.", "r²SCAN+rVV10": -1.38, "HSE06-D3(BJ)": -1.16, "rev-vdW-DF2": -0.8}, {"member": "acnac", "note": "[Cu with 1 acnac, 1 H] + Hacnac → [Cu with 2 acnac, 2 H]. In r²SCAN+rVV10 another spin of the surface lies within 0.3 eV, which the other methods didn't calculate and may prefer. With 2 acnac, the Cu atom has moved 3.7 Å from its site, and is already partly removed. acnac is 4-iminopent-2-en-2-olate. By a learned potential, the surface with 2 acnac on its Cu atom and 2 H on its O atoms is metastable by about 0.2 eV. HSE06-D3(BJ), RPBE and rev-vdW-DF2 are less sure here. Its own record lists a doubt.", "r²SCAN+rVV10": -1.27, "HSE06-D3(BJ)": -0.9, "rev-vdW-DF2": -1.1, "RPBE": 0.23}, {"member": "hfac", "note": "[Cu with 1 hfac, 1 H] + Hhfac → [Cu with 2 hfac, 2 H]. With 2 hfac, 1 of the surface's own O has changed site. That state's energy includes this, on which the methods can differ much. hfac is hexafluoroacetylacetonate. By a learned potential, the surface with 2 hfac on its Cu atom and 2 H on its O atoms is metastable by about 0.9 eV. RPBE and rev-vdW-DF2 are less sure here. Its own record lists a doubt.", "r²SCAN+rVV10": -1.36, "HSE06-D3(BJ)": -0.75, "rev-vdW-DF2": -0.85, "RPBE": 0.9}]}, {"quantity": "the energy for the atom to leave with its ligands, in eV", "methods_and_checks": ["A model of a step in thermal atomic layer etching. Materials and reagents are varied systematically, so this pair needn't be a known or workable etch. Each value is the energy of its equation's right side less the left, so a large positive one is a very unfavourable step. What isn't in square brackets is a gas. Each gas is the one written molecule, though some would condense or form dimers, as those of Al and Ga do strongly. Plane-wave PAW DFT, with no zero-point terms. Learned potentials proposed the structures, r²SCAN+rVV10 converged them, and any other method is a single point on those. RPBE has no dispersion term, so can put a state that dispersion binds, as it does a large adsorbed molecule, far too high. This sort missed our check against whether acetylacetone etches oxide powders continuously, a little or not at all, which tests only an order. Over 9 cases, the energy of an atom's whole removal from one flat face in r²SCAN+rVV10 put 7 of 20 like pairs (35%) in the measured order, where the mark was 75% and chance gives 50%. So these energies alone don't tell which oxides an acid etches. No other acid was tested. Split afterwards, 4 of 6 pairs of one valence were right, but only 3 of the other 14. The likely reason is that these energies lack the entropy of the gas that is used up, and so favour a metal that takes more ligands. With two or more ligands on the atom, one search alone can miss a far lower form. "], "members": [{"member": "HCOO", "note": "One of its states wasn't found as a sound minimum, though it may have one."}, {"member": "Me₂amd", "note": "[Cu with 2 Me₂amd, 2 H] → [vacancy, 2 H] + Cu(Me₂amd)₂. By a learned potential, the surface with 2 Me₂amd on its Cu atom and 2 H on its O atoms is metastable by about 1.2 eV. RPBE and rev-vdW-DF2 are less sure here. Its own record lists a doubt.", "r²SCAN+rVV10": 3.38, "HSE06-D3(BJ)": 3.0, "rev-vdW-DF2": 2.87, "RPBE": 0.06}, {"member": "acac", "note": "[Cu with 2 acac, 2 H] → [vacancy, 2 H] + Cu(acac)₂. With 2 acac, 1 of the surface's own O has changed site. That state's energy includes this, on which the methods can differ much. By a learned potential, the surface with 2 acac on its Cu atom and 2 H on its O atoms is metastable by about 0.3 eV. RPBE and rev-vdW-DF2 are less sure here. Its own record lists a doubt.", "r²SCAN+rVV10": 2.9, "HSE06-D3(BJ)": 2.61, "rev-vdW-DF2": 1.92}, {"member": "acnac", "note": "[Cu with 2 acnac, 2 H] → [vacancy, 2 H] + Cu(acnac)₂. In r²SCAN+rVV10 another spin of the surface lies within 0.3 eV, which the other methods didn't calculate and may prefer. With 2 acnac, the Cu atom has moved 3.7 Å from its site, and is already partly removed. By a learned potential, the surface with 2 acnac on its Cu atom and 2 H on its O atoms is metastable by about 0.2 eV. HSE06-D3(BJ), RPBE and rev-vdW-DF2 are less sure here. Its own record lists a doubt.", "r²SCAN+rVV10": 2.46, "HSE06-D3(BJ)": 1.97, "rev-vdW-DF2": 2.05}, {"member": "hfac", "note": "[Cu with 2 hfac, 2 H] → [vacancy, 2 H] + Cu(hfac)₂. With 2 hfac, 1 of the surface's own O has changed site. That state's energy includes this, on which the methods can differ much. By a learned potential, the surface with 2 hfac on its Cu atom and 2 H on its O atoms is metastable by about 0.9 eV. RPBE and rev-vdW-DF2 are less sure here. Its own record lists a doubt.", "r²SCAN+rVV10": 2.74, "HSE06-D3(BJ)": 1.94, "rev-vdW-DF2": 1.82}]}, {"quantity": "the energy of the whole removal from this site, in eV", "methods_and_checks": ["A model of a step in thermal atomic layer etching. Materials and reagents are varied systematically, so this pair needn't be a known or workable etch. Each value is the energy of its equation's right side less the left, so a large positive one is a very unfavourable step. What isn't in square brackets is a gas. Each gas is the one written molecule, though some would condense or form dimers, as those of Al and Ga do strongly. Plane-wave PAW DFT, with no zero-point terms. Learned potentials proposed the structures, r²SCAN+rVV10 converged them, and any other method is a single point on those. RPBE has no dispersion term, so can put a state that dispersion binds, as it does a large adsorbed molecule, far too high. This sort missed our check against whether acetylacetone etches oxide powders continuously, a little or not at all, which tests only an order. Over 9 cases, the energy of an atom's whole removal from one flat face in r²SCAN+rVV10 put 7 of 20 like pairs (35%) in the measured order, where the mark was 75% and chance gives 50%. So these energies alone don't tell which oxides an acid etches. No other acid was tested. Split afterwards, 4 of 6 pairs of one valence were right, but only 3 of the other 14. The likely reason is that these energies lack the entropy of the gas that is used up, and so favour a metal that takes more ligands. With two or more ligands on the atom, one search alone can miss a far lower form. "], "members": [{"member": "HCOO", "note": "[surface] + 2 HCOOH → [vacancy, 2 H] + Cu(HCOO)₂. RPBE and rev-vdW-DF2 are less sure here. Its own record lists a doubt.", "r²SCAN+rVV10": -0.19, "HSE06-D3(BJ)": -0.31, "RPBE": 0.04}, {"member": "Me₂amd", "note": "[surface] + 2 H(Me₂amd) → [vacancy, 2 H] + Cu(Me₂amd)₂. RPBE and rev-vdW-DF2 are less sure here. Its own record lists a doubt.", "HSE06-D3(BJ)": -0.01}, {"member": "acac", "note": "[surface] + 2 Hacac → [vacancy, 2 H] + Cu(acac)₂. RPBE and rev-vdW-DF2 are less sure here. Its own record lists a doubt.", "r²SCAN+rVV10": -0.81, "HSE06-D3(BJ)": -0.89}, {"member": "acnac", "note": "[surface] + 2 Hacnac → [vacancy, 2 H] + Cu(acnac)₂. RPBE and rev-vdW-DF2 are less sure here. Its own record lists a doubt.", "r²SCAN+rVV10": -0.9, "HSE06-D3(BJ)": -0.99}, {"member": "hfac", "note": "[surface] + 2 Hhfac → [vacancy, 2 H] + Cu(hfac)₂. RPBE and rev-vdW-DF2 are less sure here. Its own record lists a doubt.", "r²SCAN+rVV10": -1.05, "HSE06-D3(BJ)": -1.12}]}, {"quantity": "the energy of the whole removal from the bulk crystal, in eV", "methods_and_checks": ["A model of a step in thermal atomic layer etching. Materials and reagents are varied systematically, so this pair needn't be a known or workable etch. Each value is the energy of its equation's right side less the left, so a large positive one is a very unfavourable step. What isn't in square brackets is a gas. Each gas is the one written molecule, though some would condense or form dimers, as those of Al and Ga do strongly. Plane-wave PAW DFT, with no zero-point terms. Learned potentials proposed the structures, r²SCAN+rVV10 converged them, and any other method is a single point on those. RPBE has no dispersion term, so can put a state that dispersion binds, as it does a large adsorbed molecule, far too high. This sort missed our check against whether acetylacetone etches oxide powders continuously, a little or not at all, which tests only an order. Over 9 cases, the energy of an atom's whole removal from one flat face in r²SCAN+rVV10 put 7 of 20 like pairs (35%) in the measured order, where the mark was 75% and chance gives 50%. So these energies alone don't tell which oxides an acid etches. No other acid was tested. Split afterwards, 4 of 6 pairs of one valence were right, but only 3 of the other 14. The likely reason is that these energies lack the entropy of the gas that is used up, and so favour a metal that takes more ligands. With two or more ligands on the atom, one search alone can miss a far lower form. "], "members": [{"member": "HCOO", "note": "[Cu's share of the crystal] + 2 HCOOH → Cu(HCOO)₂ + H₂O. Its own record lists a doubt.", "r²SCAN+rVV10": 0.8, "HSE06-D3(BJ)": 0.78, "rev-vdW-DF2": 0.71, "RPBE": 0.1}, {"member": "Me₂amd", "note": "[Cu's share of the crystal] + 2 H(Me₂amd) → Cu(Me₂amd)₂ + H₂O. Its own record lists a doubt.", "r²SCAN+rVV10": 1.25, "rev-vdW-DF2": 1.07, "RPBE": 0.57}, {"member": "acac", "note": "[Cu's share of the crystal] + 2 Hacac → Cu(acac)₂ + H₂O. Its own record lists a doubt.", "r²SCAN+rVV10": 0.19, "HSE06-D3(BJ)": 0.19, "rev-vdW-DF2": 0.2, "RPBE": -0.29}, {"member": "acnac", "note": "[Cu's share of the crystal] + 2 Hacnac → Cu(acnac)₂ + H₂O. Its own record lists a doubt.", "r²SCAN+rVV10": 0.1, "HSE06-D3(BJ)": 0.09, "rev-vdW-DF2": 0.07, "RPBE": -0.33}, {"member": "hfac", "note": "[Cu's share of the crystal] + 2 Hhfac → Cu(hfac)₂ + H₂O. Its own record lists a doubt.", "r²SCAN+rVV10": -0.05, "HSE06-D3(BJ)": -0.03, "rev-vdW-DF2": -0.02, "RPBE": -0.48}]}]}